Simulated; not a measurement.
{"formula": "NaSnSb", "space_group": "P6_3mc", "property": "Mössbauer parameters", "of": {"nucleus": "121Sb"}, "method": {"name": "r²SCAN+rVV10", "program": "dft", "known_error": "These runs use's own PAW data, which differ from the ground state's."}, "notes": ["The parameters are for atoms at rest. Velocities are for the γ ray of 37.13 keV. The coupling is eQVzz, for the ground level's tabulated quadrupole moment Q of −543 mb (Stone, IAEA, INDC(NDS)-0833, 2021).", "Spin–orbit coupling is left out, which can move the gradients at and beside Sn and Sb. In our tests it moved some heavy elements' by next to nothing, and Bi's in Bi₂Se₃ by over half."], "caution": "The crystal's structure or ground state is in some doubt; see the notes after the results.", "structure": {"cell": {"a": 4.296, "c": 11.704}, "sites": [["Na", "2b", "1/3", "2/3", 0], ["Sn", "2a", 0, 0, 0.1919], ["Sb", "2b", "1/3", "2/3", 0.3178]], "relaxed_in": "r²SCAN+rVV10", "starting_structure": "a calculated one from the Materials Project"}, "values": {"sites": {"Sb": {"isomer_shift_mm_per_s": -0.25, "quadrupole_coupling_mm_per_s": 3.79, "Vzz_1e21_V_per_m2": -8.65, "asymmetry": 0, "Vzz_axis": "along c"}}}, "ground_state": {"method": "r²SCAN+rVV10", "program": "dft", "energy_above_hull_meV_per_atom": 0, "magnetic_order": "none"}, "notes_on_the_results": {"notes": ["By Löwdin's projections in the DFT code, Sb's valence shell holds 1.66 s and 3.66 p electrons, of which the p orbital along the axis of Vzz holds 1.35 electrons, and the two across it 1.15 each on average. These counts move charge from anions to cations, so they compare only between sites with like neighbours, and to about 0.03 electron. In our tests an imbalance of under 0.2 electron followed the gradient poorly. In a few test crystals an s electron was worth about −19 mm/s of shift, and a p electron +1.", "The isomer shift is against InSb, from the density at the nucleus by a straight line that is fitted to the measured shifts of 16 sites. How well it ranks similar crystals hasn't been tested.", "The remaining notes are on the crystal's structure and ground state.", "The ground state's bands, in r²SCAN+rVV10, touch or overlap only slightly, and that functional can close a real gap."]}, "run_times": {"this_property": ["r²SCAN+rVV10 single point with electric field gradients (6 atoms, 2,527 k-points): 83 s on 4 vCPUs (Intel Xeon).", "r²SCAN+rVV10 single point with electric field gradients on a coarser k-mesh as a check (6 atoms, 1,350 k-points): 45 s on 4 vCPUs (Intel Xeon).", "r²SCAN+rVV10 single point (6 atoms, 720 k-points): 24 s on 4 vCPUs (AMD EPYC).", "Together these used 10 vCPU-minutes."]}}